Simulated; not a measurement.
{"formula": "BaAu2Sb2", "space_group": "P4/nmm", "property": "relaxed structure and formation energy", "method": {"name": "r²SCAN+rVV10", "program": "dft"}, "notes": ["A learned potential took the relaxation's first steps, and DFT finished it. No distortion of lower symmetry was looked for, except any that an order of spins or orbitals brings, so the crystal may be unstable against one.", "The values with spin–orbit coupling rest on a further run, with no atom moved. All the others leave it out.", "The hull is built from a list of measured and predicted phases of these elements, in the same method. Most of those were relaxed by a learned potential and then loosely by DFT, which in a few left the potential's cell as it was.", "In our tests the cohesive energies of 22 transition metals missed by 0.4 eV per atom on average, and a compound carries its elements' errors in proportion.", "The states at the Fermi level are averaged over about 0.1 eV.", "A label such as Au1 counts that element's sites, in the structure's order.", "The formation energy is relative to bcc Ba, fcc Au and rhombohedral Sb."], "values": {"formation_energy_eV_per_atom": -0.663, "energy_above_hull_meV_per_atom": 0, "cohesive_energy_eV_per_atom": 3.75, "band_gap_eV": 0.0, "states_at_fermi_level_per_eV_per_atom": 0.42, "unenhanced_sommerfeld_coefficient_mJ_per_K2_per_mol_of_atoms": 0.98, "density_g_per_cm3": 9.75, "volume_Å3_per_atom": 26.38, "magnetic_order": "none", "formation_energy_with_spin_orbit_eV_per_atom": -0.667, "band_gap_with_spin_orbit_eV": 0.0, "states_at_fermi_level_with_spin_orbit_per_eV_per_atom": 0.41, "dimensions_of_bonding": 3, "is_polar": false, "nearest_neighbours_Å": {"Au–Sb": 2.7, "Ba–Au": 3.6}, "neighbours": {"Ba": "8 Au (4 at 3.60 and 4 at 3.77 Å) and 8 Sb (4 at 3.70 and 4 at 3.75 Å) [1 more Sb at 3.99 Å]", "Au1": "4 Sb at 2.82 Å, 4 Au at 3.48 Å and 4 Ba at 3.60 Å", "Au2": "5 Sb (1 at 2.70 and 4 at 2.82 Å) and 4 Ba at 3.77 Å", "Sb1": "4 Au at 2.82 Å, 4 Sb at 3.48 Å and 4 Ba at 3.75 Å", "Sb2": "5 Au (1 at 2.70 and 4 at 2.82 Å) and 4 Ba at 3.70 Å [1 more Ba at 3.99 Å]"}, "lowest_mixture_of_other_formulas": [{"formula": "BaAuSb", "space_group": "P6_3/mmc", "share_of_atoms": 0.6, "formation_energy_eV_per_atom": -1.061, "structure_is_from": "the Materials Project"}, {"formula": "AuSb2", "space_group": "Pa-3", "share_of_atoms": 0.3, "formation_energy_eV_per_atom": -0.055, "structure_is_from": "the Materials Project"}, {"formula": "Au", "share_of_atoms": 0.1}], "energy_above_that_mixture_meV_per_atom": -10}, "structure": {"origin_choice": 2, "cell": {"a": 4.922, "c": 10.891}, "sites": [["Ba", "2c", 0.25, 0.25, 0.2407], ["Au", "2a", 0.75, 0.25, 0], ["Au", "2c", 0.25, 0.25, 0.6261], ["Sb", "2b", 0.75, 0.25, 0.5], ["Sb", "2c", 0.25, 0.25, 0.8741]], "relaxed_in": "r²SCAN+rVV10", "before_relaxation": {"source": "a calculated one from the Open Quantum Materials Database", "space_group": "P4/nmm", "origin_choice": 2, "cell": {"a": 4.91, "c": 11.299}, "sites": [["Ba", "2c", 0.25, 0.25, 0.2405], ["Au", "2a", 0.75, 0.25, 0], ["Au", "2c", 0.25, 0.25, 0.6325], ["Sb", "2b", 0.75, 0.25, 0.5], ["Sb", "2c", 0.25, 0.25, 0.8739]]}}, "notes_on_the_results": {"notes": ["Another structure of this formula, one from the Materials Project in space group P2_1/m, lies 4 meV per atom below the crystal, which counts as a tie, and has nearly the same volume.", "The relaxed crystal is itself among the listed phases, one built by analogy with a form of BaCu₂Sb₂.", "No lower state came from starting with parallel spins."], "on_the_method": {"known_error": "On compounds with a large volume per atom in our tests, it missed measured formation enthalpies by 0.06 eV per atom and volumes by 1.7% on average. Its competing phases and elements may have used any of our builds. Put on one zero, their energies agreed within 0.13 meV per atom in nine of ten, but about one magnetic run in fifty ended in another state."}}, "run_times": {"relaxation_and_ground_state": ["The learned potential PET-MAD, first guess at the structure, which DFT may not use (10 atoms): 13 s on 4 vCPUs (AMD EPYC).", "r²SCAN+rVV10 single point, 5 runs (10 atoms): from 12 s (32 k-points, spin-polarised) to 20 s (384 k-points) on 4 vCPUs (AMD EPYC), summing to 77 s.", "r²SCAN+rVV10 relaxation, 2 runs (10 atoms): 10 s (144 k-points, 5 steps) and 13 s (384 k-points, 4 steps) on 16 vCPUs (AMD EPYC).", "r²SCAN+rVV10 single point with band energies (10 atoms, 192 k-points, bands at 104 k-points): 14 s on 16 vCPUs (AMD EPYC).", "r²SCAN+rVV10 single point with density of states (10 atoms, 72 k-points, 576-point k-mesh for the density of states): 9 s on 16 vCPUs (AMD EPYC).", "r²SCAN+rVV10+SOC single point with density of states (10 atoms, 72 k-points, 576-point k-mesh for the density of states): 22 s on 16 vCPUs (AMD EPYC).", "Together these used 24 vCPU-minutes."]}}